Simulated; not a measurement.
{"formula": "TlSrPuBr6", "space_group": "P-31c", "property": "relaxed structure and formation energy", "method": {"name": "r²SCAN+U (U = 1 eV on Pu)", "program": "dft", "known_error": "On 18 oxides and halides of Np and Pu in our tests, each left out of the fit of its elements' energies, it missed measured formation enthalpies by 0.04 eV per atom on average, but, partly against estimated enthalpies, it put some halides 0.05 to 0.27 too low."}, "notes": ["A learned potential took the relaxation's first steps, and DFT finished it. No distortion of lower symmetry was looked for, except any that an order of spins or orbitals brings, so the crystal may be unstable against one.", "The values with spin–orbit coupling rest on a further run, with no atom moved and the spins started along c. All the others leave it out.", "The hull is built from a list of measured and predicted phases of these elements, in the same method. Most of those were relaxed by a learned potential and then loosely by DFT, which in a few left the potential's cell as it was.", "The energies of the metals with a U, and of O₂, F₂ and Cl₂, each have a shift that is fitted to measured formation enthalpies.", "The density takes Pu's mass number as 244.", "Our list of phases has no other structure of this formula, so none was compared.", "The moments on plutonium are the spins alone, without the orbital moment, which opposes the spin and is usually as large or larger. The real moments on plutonium, and their order, may be quite different, or they may vanish. With five 5f electrons plutonium's real moment is about 1 μB at most, and with six it is zero, so a larger spin here doesn't mean a larger real moment.", "Plutonium has no stable isotope, so this crystal is radioactive.", "The formation energy isn't corrected for spin–orbit coupling.", "In our tests on NpO₂ and PuO₂, the gap in r²SCAN+U was 0.9 to 1.4 eV too narrow (against the measured gaps in McCleskey et al., J. Appl. Phys. 113, 013515, 2013).", "With spin–orbit coupling a gap in r²SCAN+U is usually too narrow, so it needn't be nearer the real one than the gap without.", "r²SCAN+U can choose the wrong magnetic order, or give one to a crystal that really has none."], "caution": "Some of these results are doubtful; see the notes after them.", "structure": {"cell": {"a": 7.758, "c": 13.765}, "sites": [["Tl", "2b", 0, 0, 0], ["Sr", "2c", "1/3", "2/3", 0.25], ["Pu", "2d", "2/3", "1/3", 0.25], ["Br", "12i", 0.0157, 0.371, 0.6308]], "relaxed_in": "r²SCAN+U (U = 1 eV on Pu)", "before_relaxation": {"source": "a calculated one from the Alexandria database", "space_group": "P-31c", "cell": {"a": 7.802, "c": 14.011}, "sites": [["Tl", "2b", 0, 0, 0], ["Sr", "2c", "1/3", "2/3", 0.25], ["Pu", "2d", "2/3", "1/3", 0.25], ["Br", "12i", 0.0174, 0.3718, 0.6336]]}}, "values": {"formation_energy_eV_per_atom": -1.899, "energy_above_hull_meV_per_atom": 29, "band_gap_eV": 2.0, "gap_is_direct": true, "least_direct_gap_eV": 2.0, "density_g_per_cm3": 4.7, "volume_Å3_per_atom": 39.86, "magnetic_order": "ferromagnetic", "kind_of_order_is_decided_in_this_method": false, "net_moment_μB_per_formula_unit": 5.0, "band_gap_with_spin_orbit_eV": 1.83, "dimensions_of_bonding": 3, "is_polar": false, "nearest_neighbours_Å": {"Pu–Br": 2.89, "Sr–Br": 3.05, "Tl–Br": 3.35}, "neighbours": {"Tl": "6 Br at 3.35 Å [TlBr₆ octahedron, angles 86 to 94°]", "Sr": "6 Br at 3.05 Å [SrBr₆ octahedron, angles 80 to 94°]", "Pu": "6 Br at 2.89 Å [PuBr₆ octahedron, angles 85 to 93°]", "Br": "1 Pu at 2.89 Å, 1 Sr at 3.05 Å and 1 Tl at 3.35 Å"}, "lowest_mixture_of_other_formulas": [{"formula": "Tl2PuBr5", "space_group": "Pnma", "share_of_atoms": 0.444, "formation_energy_eV_per_atom": -1.531, "structure_is_from": "Alexandria"}, {"formula": "SrBr2", "space_group": "Pnma", "share_of_atoms": 0.333, "formation_energy_eV_per_atom": -2.42, "structure_is_from": "the Materials Project"}, {"formula": "PuBr3", "space_group": "C2/m", "share_of_atoms": 0.222, "formation_energy_eV_per_atom": -1.983, "structure_is_from": "the Materials Project"}], "energy_above_that_mixture_meV_per_atom": 29}, "notes_on_the_results": {"notes": ["Through its 6 Br, Tl shares corners with 6 Sr and 6 Pu. Through its 6 Br, Sr shares edges with 3 Pu, and corners with 6 Tl. Through its 6 Br, Pu shares edges with 3 Sr, and corners with 6 Tl.", "The formation energy is relative to hcp Tl, fcc Sr (ferromagnetic in r²SCAN, unlike the real metal; the moments lower that metal by about 8 meV per Sr atom), Pu's fitted energy and solid Br₂.", "The magnetic order is undecided, since the lowest states are too close to rank with confidence. The spins lie 7.7 Å or more apart and hardly couple, so they would be paramagnetic at all but the lowest temperatures.", "An order of the f orbitals strains the crystal by up to 0.3% and shifts atoms by up to 0.02 Å, which is averaged out in the structure that is given.", "Occupations of the f shells' natural orbitals, out of 1 for each spin, with U = 1 eV on Pu: Pu, majority 1.00 × 2, 0.99 × 3, 0.08, 0.07 and minority 0.04 × 2, 0.03, 0.01 × 3, 0.00. These 5f orbitals are found without spin–orbit coupling, which would mix them, so the real states are combinations of them.", "The electrons with a U may settle in several states, and this is the lowest that a search found in this cell. The orbitals with a U have less symmetry than the starting structure, and the atoms were free to follow.", "The band gap is direct, at M. Both edges of the gap belong to the majority spin."]}, "run_times": {"relaxation_and_ground_state": ["The learned potential PET-OMat, first guess at the structure, which DFT may not use (18 atoms): 9 s on 4 vCPUs (Intel Xeon).", "r²SCAN+U single point, 13 runs (18 atoms, spin-polarised): from 56 s to 10 min (both of those: 18 k-points) on 4 vCPUs, summing to 43 min.", "r²SCAN+U single point, 9 runs (spin-polarised): from 28 s (36 atoms, 9 k-points, light settings) to 2.5 min (18 atoms, 18 k-points) on 16 vCPUs (Intel Xeon), summing to 7.1 min.", "r²SCAN+U search for the lowest filling of the orbitals, 3 runs (18 atoms, 4 k-points, spin-polarised, light settings): 66 s to 5.0 min each on 4 vCPUs, summing to 9.8 min.", "r²SCAN+U single point, with its SCF unconverged (18 atoms, 18 k-points, spin-polarised): 6.5 min on 4 vCPUs (AMD EPYC).", "r²SCAN+U relaxation, 5 runs (18 atoms, spin-polarised): from 2.2 min (18 k-points, 5 steps) to 7.1 min (18 k-points, 9 steps) on 16 vCPUs (Intel Xeon), summing to 23 min.", "r²SCAN+U single point with band energies, 3 runs (18 atoms, spin-polarised): from 32 s (8 k-points, bands at 14 k-points) to 3.4 min (60 k-points, bands at 63 k-points) on 16 vCPUs (Intel Xeon), summing to 5.7 min.", "r²SCAN+U+SOC single point with band energies (18 atoms, 8 k-points, bands at 14 k-points): 3.9 min on 16 vCPUs (Intel Xeon).", "r²SCAN+U+SOC single point with band energies (18 atoms, 8 k-points, with a search for the band edges over many further k-points): 28 min on 32 vCPUs (Intel Xeon).", "Together these used 30 vCPU-hours."]}}